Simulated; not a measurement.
{"formula": "Cs2AgPuCl6", "space_group": "Fm-3m", "property": "magnetic ground state among collinear orders", "method": {"name": "r²SCAN+rVV10", "program": "dft", "known_error": "On compounds of Ce, Yb and the actinides in our tests, it told rightly whether a magnet has a net moment or is an antiferromagnet in 29 of 41, and gave moments to 30 of 43 that have no magnetic order."}, "notes": ["The moments are spins alone, and a site's is that within a sphere whose radius is about 0.4 of its atom's shortest bond.", "The values with spin–orbit coupling rest on a further run, with no atom moved and the spins started along c. All the others leave it out. A small change in an actinide's spin doesn't show that the coupling matters little.", "A partly filled 5f shell has several states in r²SCAN, and a calculation can end in one that is up to 0.1 eV per atom above the lowest, with another gap and another ranking of the magnetic orders.", "The moments on plutonium are the spins alone, without the orbital moment, which opposes the spin and is usually as large or larger. The real moments on plutonium, and their order, may be quite different, or they may vanish. With five 5f electrons plutonium's real moment is about 1 μB at most, and with six it is zero, so a larger spin here doesn't mean a larger real moment.", "r²SCAN puts the filled 5f levels of plutonium too high and the empty ones too low, so the real gap may be much wider than r²SCAN's, as it was by 1.5 to 2 eV in our tests of three dioxides.", "With spin–orbit coupling a gap in r²SCAN+rVV10 is usually too narrow, so it needn't be nearer the real one than the gap without."], "caution": "Some of these results are doubtful; see the notes after them.", "structure": {"cell": {"a": 10.76}, "sites": [["Cs", "8c", 0.25, 0.25, 0.25], ["Ag", "4a", 0, 0, 0], ["Pu", "4b", 0.5, 0.5, 0.5], ["Cl", "24e", 0.2497, 0, 0]], "relaxed_in": "r²SCAN+rVV10", "starting_structure": "a calculated one from the Open Quantum Materials Database"}, "values": {"magnetic_order": "ferromagnetic", "kind_of_order_is_decided_in_this_method": false, "net_moment_μB_per_formula_unit": 5.0, "magnetisation_T": 0.19, "site_moments_μB": {"Pu": 4.68}, "with_spin_orbit": {"sizes_of_spin_moments_μB": {"Pu": 4.51}, "net_spin_moment_μB_per_formula_unit": 4.84}, "without_it_on_the_same_k_points": {"sizes_of_spin_moments_μB": {"Pu": 4.68}, "net_spin_moment_μB_per_formula_unit": 5.0}, "list_of_orders_from_another_structure_or_filling": [{"order": "spins opposed in none of the Pu–Pu pairs at 7.56 Å and half at 7.61 Å", "energy_meV_per_magnetic_atom": -3.9}, {"order": "spins opposed in all of the Pu–Pu pairs at 7.56 Å and half at 7.61 Å", "energy_meV_per_magnetic_atom": -3.9}, {"order": "parallel spins", "energy_meV_per_magnetic_atom": 0}, {"order": "spins opposed in none of the Pu–Pu pairs at 7.56 Å and all at 7.61 Å", "energy_meV_per_magnetic_atom": 0.8}]}, "ground_state": {"method": "r²SCAN+rVV10", "program": "dft", "energy_above_hull_meV_per_atom": 1}, "notes_on_the_results": {"notes": ["By their coarse meshes of k-points, the list's energies can be several meV off.", "The runs in the list of orders had another structure, spin state or filling of the orbitals than the ground state, so their energies don't measure the coupling of its spins.", "The magnetic order is undecided, since the lowest states are too close to rank with confidence. One of them has opposed spins and no net moment, and the values are for another.", "This is the lowest state found from 11 collinear starts. The list's distances and energies, per Pu, are from rougher runs with fewer k-points, on one structure close to the final one. With the two compared states relaxed and with the full k-points, the best other state (spins opposed in all of the pairs at 7.56 Å and half at 7.61 Å) lies 0.1 meV per Pu higher.", "Parallel spins gain 506 meV per Pu on leaving the crystal's symmetry, under which the electrons share a degenerate level's orbitals equally. That comes from filling some of those orbitals rather than others, together with the distortion, and mostly from the filling if the atoms hardly move.", "Spin–orbit coupling, which the search of orders leaves out, splits an f shell's levels by itself, so the real crystal may gain nothing by distorting.", "A distortion to a lower symmetry strains the crystal by up to 0.7% and shifts atoms by up to 0.02 Å, which is averaged out in the structure that is given."]}}